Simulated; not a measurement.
{"formula": "Cr2NiRh9", "space_group": "P4/mmm", "property": "magnetocrystalline anisotropy and orbital moments", "method": {"name": "r²SCAN with spin–orbit coupling, in the projected form, by second variation, summed by tetrahedra", "program": "dft", "known_error": "On 20 ferromagnetic metals in our tests, given their measured structures and orders, it had the measured easy direction for 16 and the anisotropy constant within a factor of two for 10, but another order can reverse its sign. r²SCAN has no unique form for spins that can tilt. On 60 random magnets with small cells, in the DFT code but with smearing, older PAW data and coarser k-meshes, the spin–orbit part in its multicollinear form, which we trust less, differed from the projected form's by a median of 21%, and had the other sign for 6. In the projected form, second variation came within 10% of self-consistent runs for 56 of the 58 of those that had both."}, "notes": ["In the calculated order, spins are opposed in all of the Cr–Ni pairs at 3.75 Å and in none of the Cr–Cr pairs at 3.77 Å. The real crystal's pattern can be another.", "The anisotropy is for 0 K, and includes the dipolar energy. We haven't tested the orbital moments against measurements.", "An element's sites are numbered as they come in the structure.", "The remaining notes are on the crystal's structure and ground state.", "r²SCAN puts the magnetic metals Cr, Fe and Co too low in energy beside many of their compounds, so one that has been made can seem unstable, most of all where that element is among its competing phases.", "r²SCAN can give a metal moments that are too large, or that the real one lacks, and can choose the wrong order."], "caution": "Some of these results are doubtful; see the notes after them.", "structure": {"cell": {"a": 3.769, "c": 11.319}, "sites": [["Cr", "2g", 0, 0, 0.3309], ["Ni", "1a", 0, 0, 0], ["Rh", "1c", 0.5, 0.5, 0], ["Rh", "2e", 0, 0.5, 0.5], ["Rh", "2h", 0.5, 0.5, 0.333], ["Rh", "4i", 0, 0.5, 0.1652]], "relaxed_in": "r²SCAN", "starting_structure": "a calculated one from the Alexandria database"}, "values": {"anisotropy_constant_MJ_per_m3": -0.18, "anisotropy_energy_meV_per_magnetic_atom": -0.061, "easy_plane_at_right_angles_to": "c", "direction_is_clear_of_the_k_point_error": true, "spin_magnetisation_T": 0.13, "orbital_moments_μB": {"spins along c": {"Cr": 0.01, "Ni": 0.056, "Rh1": 0.038, "Rh2": 0.035, "Rh3": 0.041, "Rh4": 0.037}, "spins along a": {"Cr": 0.008, "Ni": 0.053, "Rh1": 0.034, "Rh2": 0.038, "Rh3": 0.035, "Rh4": 0.038}}}, "ground_state": {"method": "r²SCAN", "program": "dft", "energy_above_hull_meV_per_atom": 6, "magnetic_order": "ferrimagnetic"}, "notes_on_the_results": {"notes": ["Spin–orbit coupling is added to the collinear state by second variation. In r²SCAN the spin moments within atomic spheres are Cr 2.71, Ni −0.86, Rh1 −0.46, Rh2 −0.31, Rh3 −0.31, Rh4 −0.40 μB. The magnetic atoms are taken to be those of Cr and Ni.", "The spins lie in the plane at right angles to c. Along c they cost 0.061 meV per magnetic atom more, so K = −0.182 MJ/m³, to within about 0.030 from the k-points and how they are summed.", "In meV per magnetic atom, the energy along a less that along c is made of −0.0203 from spin–orbit coupling in second variation with smearing, −0.0161 from removing the smearing and −0.0246 from the dipolar fields between the atoms (without a sample's shape). Half the change in each element's spin–orbit energy is Cr −0.0317, Ni +0.0448, Rh −0.0287. That splits what two elements cause together equally between them, and would add up to the first part if second order were exact. The shares leave out what removing the smearing adds, so they are at best a rough guide to which element causes the anisotropy.", "Orbital moments are means over a site's atoms, projected on orthogonalised (Löwdin) atomic orbitals, in second variation, and positive where parallel to the atom's spin.", "The anisotropy field 2|K|/M would be 3.59 T, but no field, magnetic hardness or energy product is given as a value where μ₀M is under 0.2 T.", "The elements' parts nearly cancel, so second variation may be far off a self-consistent result.", "The dipolar part is summed over the spin density of the run without spin–orbit coupling. It leaves out each atom's field on itself, taking an atom to be all the points that lie nearest to it. With touching spheres as the atoms, it would be −0.0247 meV per magnetic atom, in place of −0.0246.", "In its projected form, r²SCAN sees the spin density only along the direction that is being tested, so a tilt of the spins away from that direction has no exchange field.", "The finest k-mesh has 7,776 points. The directions' energies are summed on it by tetrahedra, which have no smearing but converge more slowly with the k-mesh. The density, the spin and orbital moments and the elements' shares have a Gaussian smearing of 0.1 eV. The PAW data and the cutoff, of 528 eV, are the defaults of the DFT code."]}, "run_times": {"this_property": ["r²SCAN single point (12 atoms, 288 k-points, spin-polarised): 16 s on 8 vCPUs (Intel Xeon).", "NumPy and SciPy, dipolar sum over the spin density: 4 s on 8 vCPUs (Intel Xeon).", "r²SCAN single point with force-theorem magnetic anisotropy, continued from the converged state, 2 runs (12 atoms, 288 k-points, spin-polarised): 2.7 min (2,304-point k-mesh for the non-self-consistent bands) and 6.2 min (7,776-point k-mesh for the non-self-consistent bands) on 8 vCPUs (Intel Xeon).", "Together these used 74 vCPU-minutes."]}}